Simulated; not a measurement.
{"formula": "Ca2Mn3O8", "space_group": "C2/m", "property": "surface energy and band edges", "of": {"face": "(3 1 -1)", "termination": "2 O, with Mn at 0.34 Å beneath it as cut"}, "method": {"name": "r²SCAN+U (U = 1.7 eV on Mn) on a slab, with HSE06 for the band edges that are marked so", "program": "dft", "known_error": "Magnets with a gap are untested, and on ten faces of other crystals ionisation energies were on average 0.8 eV too low in r²SCAN and 0.4 eV off in HSE06, and up to 1.7 and 1.1 too low. No slab in those tests had a U."}, "notes": ["The slab was started in the crystal's magnetic order, and no other was tried at the face.", "The band edges are the crystal's own, and leave out the face's states in the gap.", "The moments are sizes, for each element's outermost atoms, however deep those lie. Each is within a sphere whose radius is about 0.4 of its atom's shortest bond, so a change in that bond at the face changes the value by that alone.", "The cut breaks 7.8 Ca–O (2.28 to 2.42 Å) and 7.8 Mn–O (1.90 to 2.00 Å) bonds per nm², for the two new faces together.", "With a U, the d or f electrons at a face may have several states, and no other was sought.", "The slab is bare and stoichiometric. A learned potential (PET-OMat) chose its cut and starting positions, from which r²SCAN+U relaxed it, with its middle held. A reconstruction may have been missed.", "The remaining notes are on the crystal's structure and ground state.", "In our tests on oxides, the gap in r²SCAN with a U missed measured ones by 0.5 eV on average, and was about as often too wide as too narrow.", "r²SCAN+U can choose the wrong magnetic order, or give one to a crystal that really has none."], "caution": "The crystal's structure or ground state is in some doubt; see the notes after the results.", "values": {"surface_energy_J_per_m2": 1.02, "ionisation_energy_eV": 6.43, "electron_affinity_eV": 4.39, "ionisation_energy_hse06_eV": 7.33, "electron_affinity_hse06_eV": 3.98, "gap_at_face_eV": 1.37, "filled_surface_states_above_valence_top_eV": 0.55, "empty_surface_states_below_conduction_bottom_eV": 0.11, "tensile_surface_stress_averaged_over_directions_N_per_m": 0.9, "outer_atoms_move_out_from_slab_middle_A": {"O": -0.05}, "moment_within_spheres_of_topmost_atoms_μB": {"Mn": 2.5}, "their_moment_within_spheres_in_the_crystal_μB": {"Mn": 2.6}}, "structure": {"cell": {"a": 11.019, "b": 5.841, "c": 4.948, "beta": 109.65}, "sites": [["Ca", "4i", 0.2758, 0, 0.8347], ["Mn", "2a", 0, 0, 0], ["Mn", "4h", 0, 0.2588, 0.5], ["O", "4i", 0.0965, 0, 0.4023], ["O", "4i", 0.3973, 0, 0.5421], ["O", "8j", 0.1004, 0.2223, 0.8912]], "relaxed_in": "r²SCAN+U (U = 1.7 eV on Mn)", "starting_structure": "a measured one from the Crystallography Open Database", "slab": {"atoms": 78, "thickness_A": 17.5, "surface_cell": {"a": 6.71, "b": 7.65, "gamma": 88.1}}}, "ground_state": {"method": "r²SCAN+U", "program": "dft", "energy_above_hull_meV_per_atom": 0, "magnetic_order": "ferromagnetic", "kind_of_order_is_decided_in_this_method": false}, "notes_on_the_results": {"notes": ["The remaining notes are on the crystal's structure and ground state.", "The magnetic order is undecided, since the lowest states are too close to rank with confidence.", "The gap depends on the order: in r²SCAN+U and on the same k-points, another state, with opposed spins and no net moment, has a gap that is 0.08 eV wider."]}, "run_times": {"this_property": ["The learned potential PET-OMat, first guess at the structure, which DFT may not use (13 atoms): 9 s on 4 vCPUs (Intel Xeon).", "The learned potential PET-OMat, screening and relaxations of candidate slabs, 3 runs (at most 96 atoms): from 44 s (1 face) to 5.6 min (15 faces) on 16 vCPUs, summing to 7.8 min.", "r²SCAN+U relaxation in a fixed cell, 6 runs (spin-polarised, cell with vacuum): from 24 s (26 atoms, 12 k-points, 5 steps) to 67 s (78 atoms, 9 k-points, 4 steps) on 16 vCPUs, summing to 4.5 min.", "r²SCAN+U single point, 5 runs (spin-polarised): from 13 s (13 atoms, 81 k-points) to 58 s (52 atoms, 9 k-points, cell with vacuum) on 4 vCPUs, summing to 2.1 min.", "r²SCAN+U single point, 7 runs (spin-polarised, cell with vacuum): from 16 s (39 atoms, 6 k-points) to 57 s (78 atoms, 9 k-points) on 16 vCPUs (AMD EPYC), summing to 3.6 min.", "r²SCAN+U single point with band energies, 3 runs (spin-polarised, cell with vacuum): from 51 s (39 atoms, 20 k-points, bands at 28 k-points) to 2.2 min (78 atoms, 9 k-points, bands at 20 k-points) on 16 vCPUs (AMD EPYC), summing to 5.2 min.", "r²SCAN+U single point with band energies (13 atoms, 48 k-points, bands at 1 k-point, spin-polarised): 12 s on 4 vCPUs (AMD EPYC).", "HSE06 single point with band energies (13 atoms, 48 k-points, bands at 4 k-points, spin-polarised): 25 s on 16 vCPUs (AMD EPYC).", "HSE06 single point, 3 runs (spin-polarised, cell with vacuum): from 12 min (26 atoms, 9 k-points) to 41 min (52 atoms, 4 k-points) on 16 vCPUs (AMD EPYC), summing to 73 min.", "Together these used 25 vCPU-hours.", "These runs were for 3 cuts of its faces together."]}}